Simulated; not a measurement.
{"formula": "SrLa2Ru", "space_group": "R3m", "property": "magnetic ground state among collinear orders", "method": {"name": "r²SCAN", "program": "dft", "known_error": "On metals with no moment on V to Ni or in an f shell in our tests, it told rightly whether a magnet has a net moment or is an antiferromagnet in 4 of 7, gave moments to 7 of 18 that have no magnetic order, and made weak magnets' moments several times too large. Its competing phases and elements may have used any of our builds. Put on one zero, their energies agreed within 0.13 meV per atom in nine of ten, but about one magnetic run in fifty ended in another state."}, "notes": ["The moments are spins alone, and a site's is that within a sphere whose radius is about 0.4 of its atom's shortest bond.", "The polarisation is averaged over about 0.1 eV.", "r²SCAN can give a metal moments that are too large, or that the real one lacks, and can choose the wrong order."], "caution": "Some of these results are doubtful; see the notes after them.", "values": {"magnetic_order": "ferromagnetic", "kind_of_order_is_decided_in_this_method": false, "net_moment_μB_per_formula_unit": 0.17, "magnetisation_T": 0.013, "site_moments_μB": {"Ru": 0.03}, "spin_polarisation_at_fermi_level_percent": 21, "list_of_orders": [{"order": "parallel spins", "energy_meV_per_magnetic_atom": 0}, {"order": "no moments", "energy_meV_per_magnetic_atom": 61}]}, "structure": {"cell": {"a": 4.206, "c": 29.874}, "sites": [["Sr", "3a", 0, 0, 0], ["La", "3a", 0, 0, 0.2178], ["La", "3a", 0, 0, 0.4527], ["Ru", "3a", 0, 0, 0.8357]], "relaxed_in": "r²SCAN", "starting_structure": "a calculated one from the Alexandria database"}, "ground_state": {"method": "r²SCAN", "program": "dft", "energy_above_hull_meV_per_atom": null}, "notes_on_the_results": {"notes": ["A rougher run with slight opposed spins ended close enough in energy to parallel spins that those may not be the lowest, so the kind of order isn't decided.", "By their coarse meshes of k-points, the list's energies can be several meV off.", "This is the lowest state found from five collinear starts. The list's distances and energies, per Ru, are from rougher runs with fewer k-points, on the structure relaxed from parallel spins. With the two compared states relaxed and with the full k-points, the best other state lies 60 meV per Ru higher. Most of the moment lies outside the spheres of the atoms that count as magnetic, so these energies aren't couplings between those atoms' spins. One rougher run, whose opposed spins are slight within the atomic spheres, ended 6.1 meV per Ru above parallel spins, and isn't counted among the other states. So parallel spins may lead by less or not at all."]}}